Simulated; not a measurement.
{"formula": "BaCu2Ga", "space_group": "R-3m", "property": "surface energy and work function", "of": {"face": "(1 0 -1 1)", "termination": "half a plane of Ga, with Cu at 1.14 Å beneath it as cut"}, "method": {"name": "r²SCAN on a slab", "program": "dft", "known_error": "In our r²SCAN tests, work functions were 0.2 eV too low on average and up to 0.7 (37 faces of 16 crystals), and five elements' mean surface energies within 21% of measurement; compounds' are untested."}, "notes": ["The surface stress is rough: in our test on one face of a metal, it went from 0.8 to 1.9 N/m with the mesh and the thickness.", "The cut leaves half of one plane on each side, and a face that ends in a whole plane can have very different values.", "The cut breaks 12.1 Ba–Ga (3.76 Å), 12.1 Cu–Ga (2.49 Å), 8.1 Ba–Cu (3.53 Å) and 4.0 Cu–Cu (2.55 Å) bonds per nm², for the two new faces together.", "The slab is bare and stoichiometric. A learned potential (PET-OMat) chose its cut and starting positions, from which r²SCAN relaxed it. A reconstruction may have been missed, and no other thickness was tried."], "structure": {"cell": {"a": 4.276, "c": 17.022}, "sites": [["Ba", "3a", 0, 0, 0], ["Cu", "6c", 0, 0, 0.1852], ["Ga", "3b", 0, 0, 0.5]], "relaxed_in": "r²SCAN", "starting_structure": "a calculated one from the Materials Project", "slab": {"atoms": 32, "thickness_A": 14.5, "surface_cell": {"a": 6.19, "b": 8.55, "gamma": 69.8}}}, "values": {"surface_energy_J_per_m2": 0.92, "work_function_eV": 3.33, "tensile_surface_stress_averaged_over_directions_N_per_m": 0.4, "outer_atoms_move_out_from_slab_middle_A": {"Ga": -0.33}}, "ground_state": {"method": "r²SCAN", "program": "dft", "energy_above_hull_meV_per_atom": 5, "magnetic_order": "none"}, "notes_on_the_results": {"notes": ["Another cut of this face gives 0.98 J/m², as the mean of its two sides."]}, "run_times": {"this_property": ["The learned potential PET-OMat, first guess at the structure, which DFT may not use (4 atoms): 8 s on 4 vCPUs (AMD EPYC).", "The learned potential PET-OMat, screening and relaxations of candidate slabs, 3 runs (at most 112 atoms): from 31 s (1 face) to 3.1 min (13 faces) on 16 vCPUs, summing to 4.2 min.", "r²SCAN relaxation in a fixed cell, 5 runs (cell with vacuum): from 15 s (12 atoms, 81 k-points, 4 steps) to 72 s (32 atoms, 30 k-points, 6 steps) on 16 vCPUs (AMD EPYC), summing to 3.7 min.", "r²SCAN single point, 4 runs: from 38 s (12 atoms, 169 k-points, cell with vacuum) to 2.8 min (4 atoms, 3,042 k-points) on 4 vCPUs (AMD EPYC), summing to 6.4 min.", "r²SCAN single point, 6 runs: from 32 s (8 atoms, 1,134 k-points) to 68 s (32 atoms, 63 k-points, cell with vacuum) on 16 vCPUs (AMD EPYC), summing to 5.0 min.", "Together these used 3.9 vCPU-hours.", "These runs were for 5 cuts of its faces together."]}}